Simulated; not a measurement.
{"formula": "SrWF6", "space_group": "R-3", "property": "electric field gradients and quadrupole couplings", "method": {"name": "r²SCAN+U (U = 3 eV on W)", "program": "dft", "known_error": "In our tests on 74 crystals, none a known magnet or with a U, 83 quadrupole couplings lay typically 10% from the measured ones, but small ones can be far off, and in four salts with nearly degenerate d orbitals Fe's Mössbauer splittings were mostly 1.6 to 3 times too large."}, "notes": ["The gradients are for atoms at rest. Vzz is the tensor's principal value of largest size. A coupling is the size of eQVzz/h, for the isotope's tabulated quadrupole moment Q (Stone, IAEA, INDC(NDS)-0833, 2021).", "Spin–orbit coupling is left out, which can move the gradients at and beside W. In our tests it moved some heavy elements' by next to nothing, and Bi's in Bi₂Se₃ by over half.", "We haven't compared a gradient at W with measurement, so the known error doesn't cover it.", "The gradients are those of the magnetic state, whose order, uneven filling of the orbitals or slight distortion can give a site a gradient or an asymmetry that the structure's symmetry forbids. Where it makes a site's atoms differ, the largest is given. An NQR line leaves out the hyperfine field of that order, which would split it.", "The remaining notes are on the crystal's structure and ground state.", "The gap in r²SCAN+U may be too narrow, but a U on Mo or W can also open a gap in a crystal that is really a metal.", "The magnetic orders were compared without spin–orbit coupling, which is strong on W, and can change which is lowest.", "r²SCAN+U can choose the wrong magnetic order, or give one to a crystal that really has none."], "caution": "The crystal's structure or ground state is in some doubt; see the notes after the results.", "values": {"sites": {"Sr": {"Vzz_1e21_V_per_m2": -2.34, "asymmetry": 0.0, "Vzz_axis": "along c", "isotope": "87Sr", "quadrupole_coupling_size_MHz": 17.2, "highest_NQR_line_MHz": 2.87}, "W": {"Vzz_1e21_V_per_m2": 31.5, "asymmetry": 0.0}, "F": {"Vzz_1e21_V_per_m2": 8.65, "asymmetry": 0.32}}}, "structure": {"cell": {"a": 5.52, "c": 15.954}, "sites": [["Sr", "3a", 0, 0, 0], ["W", "3b", 0, 0, 0.5], ["F", "18f", 0.0415, 0.3889, 0.2419]], "relaxed_in": "r²SCAN+U (U = 3 eV on W)", "starting_structure": "a guess, made by putting other elements into another crystal's structure, and relaxing or resizing it with learned potentials"}, "ground_state": {"method": "r²SCAN+U", "program": "dft", "energy_above_hull_meV_per_atom": 0, "magnetic_order": "ferromagnetic", "kind_of_order_is_decided_in_this_method": false}, "notes_on_the_results": {"notes": ["The remaining notes are on the crystal's structure and ground state.", "The magnetic order is undecided, since the lowest states are too close to rank with confidence.", "The gap depends on the order: in r²SCAN+U and on the same k-points, another state, with opposed spins and no net moment, has a gap that is 0.13 eV wider.", "The electrons with a U may settle in several states, and this is the lowest that a search found in this cell."]}, "run_times": {"this_property": ["r²SCAN+U single point with electric field gradients (8 atoms, 392 k-points, spin-polarised): 11 s on 16 vCPUs (AMD EPYC)."]}}